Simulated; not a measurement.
{"formula": "Bi13O20", "space_group": "I23", "property": "refractive index and optical absorption", "method": {"name": "r²SCAN by independent particles, moved to HSE06's gap, without excitons, local fields, phonons or spin–orbit coupling", "program": "dft", "known_error": "We have no test on magnets, and in our tests on 54 other crystals with direct gaps over 1.2 eV, it missed the refractive index measured below the gap by 3% on average."}, "notes": ["In a magnet one shift for all transitions is crude, and those within an ion's own shell, which colour many such crystals, are missing. If p, d or f levels of Bi form a band edge, spin–orbit coupling mixes them, which can brighten a weak or forbidden transition, though not one that parity forbids.", "The onsets share the error of HSE06's gap. We have no test on such magnets, and in our tests on 44 magnetic insulators of 3d metals HSE06 missed the measured gap by 0.7 eV on average.", "The remaining notes are on the crystal's structure and ground state.", "r²SCAN can choose the wrong magnetic order, or give one to a crystal that really has none."], "caution": "Some of these results are doubtful; see the notes after them.", "structure": {"cell": {"a": 10.322}, "sites": [["Bi", "2a", 0, 0, 0], ["Bi", "24f", 0.016, 0.1772, 0.6789], ["O", "8c", 0.1187, 0.1187, 0.1187], ["O", "8c", 0.3133, 0.3133, 0.3133], ["O", "24f", 0.0091, 0.3665, 0.2584]], "relaxed_in": "r²SCAN", "starting_structure": "a calculated one from the Materials Project"}, "values": {"refractive_index_at_long_wavelengths": 2.35, "electronic_permittivity": 5.54, "refractive_index_at_589_nm": 2.48, "abbe_number": null, "onset_of_direct_absorption_at_1_per_μm_eV": 2.5, "onset_above_band_gap_eV": 0.97, "onset_of_direct_absorption_at_10_per_μm_eV": 4.18, "direct_absorption_at_589_nm_per_μm": 0, "efficiency_of_an_ideal_solar_cell_0.5_μm_thick_by_direct_absorption_percent": 7.0}, "ground_state": {"method": "r²SCAN", "program": "dft", "energy_above_hull_meV_per_atom": 24, "magnetic_order": "ferromagnetic", "kind_of_order_is_decided_in_this_method": false}, "notes_on_the_results": {"notes": ["Every transition is moved up by 0.85 eV, which makes the least direct gap 2.27 eV, as in HSE06. The band gap in HSE06 is 1.53 eV, and without a phonon or the flip of a spin nothing is absorbed between the two.", "The transition across r²SCAN's least direct gap, at Γ, is weak: its Kane energy 2|p|²/m is 0.09 eV, as a mean over polarisations. That is summed over the 3 transitions within about 0.03 eV of the lowest. The first transition at that point whose mean Kane energy is 1 eV or more lies 2.17 eV higher.", "Up to 9 eV, the mean ε₂, smoothed, has peaks of 0.77 at 3.1 eV and 8.8 at 6.4 eV.", "The index rises by 0.1461 from 656 to 486 nm, for an Abbe number of 10.2, which doesn't count, since the crystal absorbs at or near those wavelengths.", "Sunlight (AM1.5G) offers 28.0 mA/cm² above the band gap of 1.53 eV, of which a film 500 nm thick on a mirror, with no reflection at its front, absorbs 6.4 by direct transitions. With only the radiative loss of a perfect absorber with that gap, a film's efficiency would be 7.0%.", "The remaining notes are on the crystal's structure and ground state.", "The magnetic order is undecided, since the lowest states are too close to rank with confidence.", "The gap depends on the order: in r²SCAN and on the same k-points, another state, with opposed spins and no net moment, has a gap that is 0.06 eV wider.", "Where a spin is spread over several atoms, as here, the gap in r²SCAN was typically about half of HSE06's in our tests."]}, "run_times": {"this_property": ["HSE06 single point with band energies (33 atoms, 3×3×3 k-mesh, bands at 4 k-points, spin-polarised): 1.9 min on 32 vCPUs (AMD EPYC).", "r²SCAN single point with independent-particle optics, 2 runs (33 atoms, 108 k-points, spin-polarised): 65 s (1 k-point for the optics, 44 empty bands) and 12 min (111 empty bands) on 16 vCPUs (AMD EPYC).", "Together these used 4.4 vCPU-hours."]}}